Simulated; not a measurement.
{"material": "amorphous Zr₅₀Hf₃₆Mg₁₄ oxide", "family": "amorphous high-κ oxides", "design": {"base": "Zr", "second": "Mg", "second_percent": 14, "third": "Hf", "third_percent": 36, "fourth": null, "fourth_percent": 0, "nitrogen": 0}, "nominal_atomic_percent": {"Hf": 12.59, "Mg": 4.9, "O": 65.03, "Zr": 17.48}, "method": "One cell of this glass, which learned potentials quenched from the melt and DFT then relaxed. One cell's values scatter about the glass's. Springs kept the hot anions from pairing. So fast a quench leaves more disorder than a real glass has, and the composition may really crystallise or unmix. VASP then calculated the cells in r²SCAN+rVV10 at one k-point, without spin. A cell counts as relaxed if no force is over 0.15 eV/Å. A learned potential proposes how the ions follow a strain or a field, and directions in which it slides are pinned. That can leave one cell's modulus a fifth too high. The moduli are Voigt's averages, an upper bound. Neighbours are counted within 1.32 times the cation's usual distance to its three nearest anions, and their means are over the cations. The mean bond length averages each kind of bond's median. The formation energy is from the elements' crystals and molecules, whose runs had their own cutoff and k-meshes, with no correction. The electrons' responses are plain r²SCAN's. The spectrum is of independent electrons on a finer mesh, with the empty bands raised by HSE06's shift. Tauc's line is fitted where α is 30,000 to 200,000 per cm, and no gap is given where it ends well below the cells' lowest transitions. The index is at 633 nm, from ε∞ in a finite field, with that spectrum's dispersion.", "check_against_measurements": {"summary": "Against measurements on dense films and bulk glasses of oxides and oxynitrides, this method's mean error, and its root-mean-square error in a change, were: density 1% low and 5% (45 cases); Young's modulus 18% low and 21% (29 cases); index 1% high and 3% (34 cases); dielectric constant κ 3% low and 37% (76 cases); Tauc gap 13% low and 23% (31 cases, and 1 with no value). Over amorphous materials of all sorts, they were 1% high and 2% for 50 bond lengths, and 1% high and 13% for 53 coordination numbers. No formation energy or thermal conductivity was compared.", "properties": {"density": {"bar": "met", "least_change_taken_as_resolved": "12%"}, "Young's modulus": {"bar": "missed, with an error in a change of 21% (23% among films), against a bar of 11% and 64% for predicting no change", "least_change_taken_as_resolved": "26%"}, "refractive index": {"bar": "missed, with an error in a change of 4.1% among films, against a bar of 3.5% and 19% for predicting no change", "least_change_taken_as_resolved": "7%"}, "dielectric constant κ": {"bar": "missed, with an error in a change of 37% (45% among films), against a bar of 15% and 90% for predicting no change", "least_change_taken_as_resolved": "57%"}, "Tauc gap": {"bar": "missed, with an error in a change of 23%, against a bar of 9% and 39% for predicting no change", "least_change_taken_as_resolved": "26%"}, "mean bond length": {"bar": "missed, with an error in a change of 2.7% among films, against a bar of 2% and 22% for predicting no change", "least_change_taken_as_resolved": "4%"}, "mean coordination number": {"bar": "missed, with an error in a change of 13% (15% among films), against a bar of 10% and 69% for predicting no change", "least_change_taken_as_resolved": "17%"}}}, "known_limit": "In the comparison with measurements, five of nine films with much La or Zr had a calculated κ of 1.6 to 1.8 times the measured one, though two of LaLuO₃ had a third too little. So a rise in κ that comes from adding either may not be real.", "atoms_in_the_cell": {"Hf": 13, "Mg": 5, "O": 67, "Zr": 18}, "density_g_per_cm3": 6.724, "youngs_modulus_gpa": 155.497, "mean_coordination": 6.25, "mean_bond_length_angstrom": 2.112, "formation_energy_ev_per_atom": -3.621, "static_dielectric_constant": 19.094, "refractive_index": 2.097, "tauc_gap_ev": 5.142, "bulk_modulus_gpa": 136.145, "shear_modulus_gpa": 59.366, "electronic_dielectric_constant": 4.261, "hse06_gap_between_levels_at_gamma_ev": 5.132, "failures": [], "structure_from_the_learned_potential": {"cubic_cell_side_angstrom": 10.887, "positions_angstrom": {"Hf": [[4.669, 4.857, 4.326], [8.331, 4.466, 5.579], [2.994, 3.982, 9.005], [10.092, 3.393, 8.174], [3.854, 9.362, 4.508], [5.361, 4.512, 1.099], [4.939, 10.066, 7.868], [7.159, 2.244, 3.431], [4.77, 7.225, 9.428], [1.962, 4.502, 1.276], [0.582, 8.233, 6.19], [8.958, 4.227, 0.306], [6.856, 2.67, 8.88]], "Mg": [[7.625, 10.048, 9.272], [10.565, 9.871, 2.915], [3.466, 6.803, 6.717], [10.721, 9.523, 9.061], [2.138, 6.721, 3.991]], "O": [[0.261, 6.884, 4.697], [5.759, 5.893, 2.84], [1.923, 2.289, 9.844], [4.044, 8.334, 7.898], [0.26, 1.814, 7.558], [2.776, 2.844, 7.235], [7.339, 7.905, 2.059], [10.644, 1.453, 1.058], [0.951, 2.206, 4.976], [5.4, 9.588, 1.386], [3.141, 8.064, 2.848], [3.431, 7.957, 0.165], [2.834, 5.385, 5.325], [9.003, 2.62, 9.825], [6.469, 6.613, 8.681], [5.179, 6.531, 5.339], [6.9, 0.967, 10.017], [10.865, 9.589, 4.853], [6.224, 1.022, 7.447], [8.864, 9.996, 1.584], [5.719, 9.401, 9.693], [8.534, 5.75, 3.889], [0.806, 10.164, 7.236], [7.871, 0.424, 3.897], [6.789, 0.813, 1.658], [10.485, 7.979, 2.207], [5.415, 6.355, 0.324], [9.758, 5.095, 9.401], [3.753, 3.017, 4.801], [2.551, 8.207, 5.443], [3.765, 3.908, 0.107], [1.101, 4.433, 8.054], [1.304, 10.018, 1.659], [1.447, 6.3, 2.062], [6.451, 3.949, 4.9], [7.828, 6.389, 6.181], [1.605, 7.032, 7.541], [8.924, 0.579, 6.448], [5.862, 1.38, 4.875], [1.758, 5.348, 10.336], [3.486, 0.401, 6.827], [10.745, 4.214, 1.405], [10.235, 4.311, 6.331], [1.366, 10.581, 9.815], [6.838, 3.904, 10.671], [5.505, 8.591, 3.603], [3.539, 4.777, 2.549], [0.261, 7.905, 10.401], [5.034, 3.205, 8.294], [3.664, 0.987, 1.131], [8.889, 2.994, 4.288], [7.733, 8.948, 4.642], [8.073, 3.476, 7.474], [1.853, 2.541, 2.149], [5.433, 2.991, 2.526], [5.279, 9.771, 5.849], [8.349, 8.234, 9.81], [9.349, 10.704, 9.855], [3.807, 5.741, 8.491], [3.317, 0.223, 3.828], [0.559, 4.43, 3.845], [10.08, 7.824, 7.756], [3.982, 0.401, 9.29], [10.411, 0.78, 3.595], [8.957, 6.024, 1.162], [8.524, 2.811, 1.77], [7.199, 9.35, 7.49]], "Zr": [[1.992, 0.852, 8.248], [6.944, 7.112, 4.352], [8.755, 0.956, 0.467], [10.724, 0.553, 5.693], [5.194, 0.172, 0.057], [0.527, 6.332, 9.003], [4.876, 7.69, 1.792], [10.341, 6.008, 2.997], [1.384, 3.939, 5.834], [7.961, 7.523, 7.859], [7.082, 9.866, 2.688], [10.639, 2.615, 3.021], [7.209, 10.748, 5.772], [4.61, 2.062, 6.48], [1.627, 8.156, 1.08], [3.619, 1.955, 3.018], [1.619, 0.876, 0.527], [8.943, 7.99, 0.779]]}}, "structure_relaxed_by_dft": {"cubic_cell_side_angstrom": 10.839, "positions_angstrom": {"Hf": [[4.641, 4.814, 4.231], [8.274, 4.38, 5.576], [3.013, 3.953, 8.977], [10.11, 3.373, 8.115], [3.8, 9.386, 4.543], [5.41, 4.552, 1.035], [4.958, 10.046, 7.799], [7.032, 2.291, 3.345], [4.745, 7.242, 9.415], [1.985, 4.515, 1.321], [0.623, 8.183, 6.189], [8.954, 4.231, 0.283], [6.84, 2.656, 8.81]], "Mg": [[7.632, 9.925, 9.282], [10.508, 9.866, 2.927], [3.504, 6.757, 6.695], [10.748, 9.489, 9.046], [2.151, 6.707, 3.941]], "O": [[0.279, 6.845, 4.702], [5.889, 5.832, 2.844], [1.916, 2.294, 9.788], [4.061, 8.322, 7.835], [0.336, 1.808, 7.481], [2.82, 2.813, 7.188], [7.315, 7.886, 2.125], [10.577, 1.483, 1.102], [0.924, 2.199, 4.881], [5.359, 9.5, 1.392], [3.055, 8.146, 2.855], [3.404, 7.886, 0.183], [2.844, 5.41, 5.292], [9.034, 2.596, 9.779], [6.41, 6.521, 8.65], [5.223, 6.407, 5.31], [6.889, 0.929, 9.906], [0.113, 9.55, 4.818], [6.232, 1.056, 7.209], [8.754, 10.01, 1.631], [5.692, 9.348, 9.654], [8.492, 5.67, 3.889], [0.876, 10.094, 7.238], [7.609, 0.512, 4.01], [6.672, 0.856, 1.637], [10.41, 7.992, 2.252], [5.475, 6.408, 0.336], [9.696, 5.103, 9.308], [3.5, 3.096, 4.728], [2.6, 8.153, 5.453], [3.779, 3.917, 0.133], [1.13, 4.423, 7.966], [1.216, 10.041, 1.634], [1.357, 6.323, 2.025], [6.313, 3.678, 5.022], [7.813, 6.31, 6.163], [1.658, 7.021, 7.544], [8.997, 0.461, 6.516], [5.268, 1.275, 4.37], [1.72, 5.25, 10.303], [3.512, 0.386, 6.711], [10.683, 4.186, 1.412], [10.188, 4.242, 6.249], [1.438, 10.537, 9.796], [6.827, 3.905, 10.544], [5.447, 8.535, 3.638], [3.566, 5.221, 2.462], [0.27, 7.881, 10.37], [5.033, 3.191, 8.237], [3.652, 0.923, 1.163], [8.786, 3.011, 4.195], [7.803, 8.9, 4.592], [8.085, 3.424, 7.444], [1.909, 2.58, 2.139], [5.316, 3.186, 2.561], [5.347, 9.731, 5.811], [8.295, 8.129, 9.814], [9.344, 10.6, 9.876], [3.786, 5.731, 8.5], [2.859, 0.108, 3.838], [0.635, 4.437, 3.792], [10.074, 7.777, 7.741], [4.018, 0.446, 9.208], [10.177, 0.78, 3.642], [8.913, 6.011, 1.165], [8.37, 2.829, 1.71], [7.221, 9.21, 7.51]], "Zr": [[2.048, 0.824, 8.204], [6.949, 7.054, 4.321], [8.709, 0.979, 0.468], [10.762, 0.54, 5.664], [5.178, 0.15, 0.068], [0.556, 6.316, 8.98], [4.8, 7.596, 1.871], [10.292, 5.997, 3.004], [1.457, 3.926, 5.76], [7.968, 7.358, 7.897], [6.98, 9.851, 2.718], [10.618, 2.596, 3.036], [7.335, 10.522, 5.835], [4.591, 2.109, 6.313], [1.609, 8.179, 1.107], [3.658, 1.726, 3.126], [1.617, 0.935, 0.548], [8.894, 7.989, 0.836]]}}, "run_times": ["melt and quench on the learned potential PET-MAD-S 1.6 (with VASP's single points, to correct its pressure), 6 runs (97 to 103 atoms): 4,065 to 4,497 s each on 4 vCPUs (Intel Xeon).", "r²SCAN+rVV10 relaxation in VASP, 6 runs (97 to 103 atoms): 398 to 1,044 s each on 16 vCPUs (AMD EPYC).", "r²SCAN response to a field in VASP, 4 runs (103 atoms): 1,711 to 2,436 s each on 16 vCPUs (AMD EPYC, Intel Xeon).", "r²SCAN+rVV10 force constants in VASP, 4 runs (103 atoms): 498 to 1,680 s each on 16 vCPUs (AMD EPYC, Intel Xeon).", "r²SCAN+rVV10 elastic constants in VASP, 6 runs (97 to 103 atoms): 807 to 1,275 s each on 16 vCPUs (AMD EPYC).", "HSE06 levels in VASP, 4 runs (103 atoms): 176 to 330 s each on 16 vCPUs (AMD EPYC, Intel Xeon).", "r²SCAN optical spectrum in VASP, 4 runs (103 atoms): 882 to 1,161 s each on 16 vCPUs (AMD EPYC)."]}